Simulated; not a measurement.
{"film": "amorphous In–Ga–Zn oxide (In:Ga:Zn = 5:1:3)", "defect": "a doubly ionised oxygen vacancy", "series": "Oxygen vacancies in whole cells of amorphous In–Ga–Zn oxides, from film to film", "method": "Plane-wave PAW DFT in our DFT code, at the one k-point (¼, ¼, ¼) and at the film's own fixed lattice. r²SCAN found the structures, with the middle of a smooth cutoff at 330 eV in the searches and then at 540 eV. HSE06, DD-PBE0 and HISS are single points at those structures, at 510 eV. DD-PBE0 has 1/ε∞ = 0.255 of exact exchange, by the film's calculated ε∞, and HISS is a double range-separated hybrid. An even number of electrons was relaxed without spin, and then tested for a lower magnetic state in r²SCAN, but not in the hybrids. \"HSE06, relaxed\" has each structure converged again in HSE06. The search alone was at the k-point (½, ½, ½). A site is named by the metals about its O in the perfect film. A vacancy's site is the O's place that is left over when all O are matched to those by the least movement. The vacancy was relaxed at every O, and again with each near O halfway into it. Further starts came from a learned potential, which relaxed nine hard shakes at every O, and annealed the 16 lowest sites for 16 ps at up to 900 K. The neutral vacancy was relaxed at every O and about the lowest ionised forms, with metals drawn together, but had no anneal of its own, which may raise the level. A neutral form counts only if it keeps its electrons, though one that gives them to the conduction band may lie lower. A minimum or a hop wasn't kept if its atoms that move over 0.5 Å (16 or more, for a neutral form) form a chain across the cell, and so join their own images. A glass can relax for good when it's disturbed. So at low or limiting minima the defect was undone and the film relaxed, and any gain of over 0.05 eV was added back there, and at each minimum that is nearer to that film than to the first. That test can miss a gain, so a low site may still owe some of its depth to one. It can also find a gain that a form hadn't taken, which puts that form too high. A vacancy's O was put back in its own place and in other holes, 24 of them for the lowest sites. A minimum's chain across the cell was counted from the first film. But once the search had ended, up to two refused minima of charge +2 were tested further, if they lay over 0.05 eV under the lowest and had no chain as counted from a film that had relaxed for good. Each was kept if it stayed that low after more tests for a gain, and also after allowing for its change against plain vacancies in a cell four times as large. A gain that those tests found was also added back at any kept minimum that is nearer to its film than to every earlier one. The table's energies are r²SCAN single points at 540 eV on the search's structures. An O's lowest minimum may also be one that the search for hops came upon, and the low sites were searched hardest. The cell's lowest were relaxed again at 540 eV. A linear fit of ours, of the hybrids' energies to interatomic distances, then picked any further minima of charge +2 that a hybrid might put under the lowest, and up to three of those were converged too. One was passed over if it lay in another relaxed film, or if its own or a neighbour's undoing showed a gain in r²SCAN, or by that fit one of over half its depth in a hybrid. No value is the fit's. A formation energy has the Fermi level at the same method's conduction edge, with the atoms at rest, counts O from ½O₂ and H from ½H₂, and has Kumagai and Oba's correction for a charge's images, as the mean over the cell's converged structures at that charge. The level is the Fermi level at which the lowest forms that were found at the two charges tie, wherever they lie in the cell. It's counted from that edge, so one in the gap is negative. Lengths, charges and harmonic wavenumbers are r²SCAN's. In, Ga and Zn count as bonded to O within 2.65, 2.35 and 2.5 Å, and to H within 2.45, 2.2 and 2.25. A bond to O is broken or made if it passes that by 0.15 Å on both sides.", "film's_making": "The film is modelled by 6 cubic, periodic and stoichiometric cells of 168 atoms, with no surface and no hydrogen of their own. A learned potential cooled each from a melt, at 10 K/ps from 1,900 to 700 K, at no pressure. 2 more of this film's cells were dropped for beginning to crystallise. r²SCAN relaxed the cells to zero pressure, though a cube keeps a shear stress of about 1 GPa, and aged them: it put a vacancy (neutral, and +2) or a proton at each O, or a hydride beside each metal atom, relaxed, undid that and relaxed again, and kept any form that was over 0.04 eV lower with no O–O or metal–metal bond. A wider search can still find lower ones. A sputtered or ALD film isn't made so, and its structure may differ.", "known_errors": "In six cells of different compositions, r²SCAN's search for the ionised vacancy went on with more starts at every O, about 65% more hops and a longer anneal at 1,000 K, which lowered the lowest site in two, by 0.05 and 0.15 eV (2 and 10% of the long-range barrier). None of those cells was of lowered density. A minimum that is nearer to several relaxed films than to the first takes the greatest of their gains, which may be too much. At the search's own sites every method takes r²SCAN's gain, which the lowest has in about a third of the cells. Some of a site's depth in a hybrid may be a gain of the film's that r²SCAN lacks. The remaining tests were of defects at single sites in such films. Forms in five compositions were relaxed again in cells eight times as large, in r²SCAN at the lower cutoff and with no new search. Some bare vacancies then gave their electrons to the band, and fell by 0.4 to 1.5 eV (30% of r²SCAN's gap or more), so the small cell can hold forms that a film wouldn't. They were all three neutral ones whose filled level lay within 0.3 eV of the conduction edge, three of 13 from there to 0.7, and seven of nine at +1 within 0.6, but none of 13 deeper forms. With electrons kept at the defect, 39 levels moved by 0.05 eV (root mean square; 4% of that gap), and 81 formation energies by 0.06, but 20 others, in which more than five atoms move over 0.5 Å, by 0.18 (15%). At the same structures, 16 r²SCAN levels differed in VASP by 0.04 eV, and 40 formation energies by 0.07 (root mean squares; 3 and 5% of the gap). From each method's conduction edge, 29 levels lay on average 0.57 eV higher in r²SCAN than in the RPA with G₀W₀'s edge, and 0.40 higher in HSE06 (19 and 14% of G₀W₀'s gap). DD-PBE0's and HISS's differed from the RPA's by 2 and 5% of it (root mean squares), though their gaps are 17% wider.", "lab_check": "We found no measured thermodynamic level or formation energy of this defect in an amorphous film, so those and their trends with composition are unchecked. In crystalline ZnO, each method makes the vacancy deep, with no stable +1 charge, as is observed. Its filled level's depth there was 32% (1.0 eV) less than its absorption peak's energy in HSE06, which misses our bar of 0.8 eV, and 9 to 11% less in DD-PBE0 and HISS. With no bar set, 53 neutral vacancies' filled levels in amorphous InGaZnO₄ were compared with the mean optical depths of states in two sorts of transistor, which were put down to vacancies only by comparison with DFT. On average HSE06's were 17 and 31% too shallow, DD-PBE0's 36 and 13% too deep, and HISS's within 15%. HSE06's gap of amorphous InGaZnO₄ is 21% under measured ones, and DD-PBE0's and HISS's are 8 to 9% over.", "cell": {"name": "cell 3", "atoms": "In40 Ga8 Zn24 O96", "side_Å": 12.96, "film's_density_g/cm³": 6.31, "defects_per_cm³": "5e+20"}, "table_in_r²SCAN": {"columns": "the O that was taken out and its metals; after a plain relaxation, the O whose place is vacant, the furthest move of an atom in Å and the energy; and the energy of the lowest minimum that was found with the first O's place vacant. Energies are in eV, over the table's lowest.", "rows": ["72 In3Zn 72 0.6 1.67 1.67", "73 In3Zn 73 0.9 1.83 1.83", "74 InGaZn2 74 0.4 1.76 1.76", "75 In3Zn 75 0.6 2.10 2.06", "76 InZn3 76 1.1 2.34 2.34", "77 InZn3 77 0.8 1.22 1.12", "78 In2Ga 102 1.7 0.98 1.49", "79 In2Zn2 79 0.6 2.75 2.75", "80 In3Zn 80 0.6 1.81 1.81", "81 In3Zn 81 0.6 2.13 1.98", "82 In3 82 0.8 1.51 1.51", "83 In2Zn2 83 0.8 2.49 2.37", "84 In2Zn2 84 1.0 1.08 0.63", "85 In2Zn2 135 2.9 0.11 1.57", "86 In2Zn2 86 1.0 2.23 2.16", "87 In2GaZn 87 0.8 1.80 1.79", "88 In3 88 1.2 1.40 1.40", "89 In3Zn 89 0.6 2.30 2.07", "90 In2Ga 90 1.3 1.41 1.35", "91 In2GaZn 91 0.8 0.76 0.76", "92 In2Zn 92 0.8 1.18 0.75", "93 In3Zn 93 0.8 1.89 1.11", "94 InGaZn 94 0.7 2.61 1.85", "95 In2Zn2 95 0.6 0.69 0.30", "96 InZn3 96 1.0 2.72 2.55", "97 In4 97 0.8 1.44 1.41", "98 Ga2Zn 98 1.1 2.32 2.29", "99 In3Ga 99 0.5 2.17 1.47", "100 In2GaZn 100 0.5 1.98 1.40", "101 In2Zn2 101 0.4 0.88 0.60", "102 In3 102 0.8 0.48 0.41", "103 In2GaZn 103 1.5 2.33 1.80", "104 In3Zn 104 0.9 1.80 1.80", "105 GaZn2 105 0.6 2.33 1.97", "106 GaZn2 106 0.6 2.64 2.00", "107 In4 107 0.5 1.91 1.88", "108 In2GaZn 108 0.5 1.13 1.09", "109 In4 109 0.4 2.59 2.59", "110 In2Zn2 147 1.9 0.92 none", "111 In4 97 2.1 1.44 none", "112 In4 112 0.6 1.86 1.86", "113 InZn3 113 0.7 1.73 1.52", "114 In3Zn 124 1.7 1.15 none", "115 In2Ga2 115 0.5 2.47 1.99", "116 In2Zn 135 2.9 0.11 1.98", "117 InGa2 117 0.7 2.01 2.01", "118 In2Zn2 118 0.7 2.29 2.29", "119 In4 119 0.9 2.18 2.18", "120 In4 120 0.8 2.23 2.08", "121 In4 74 2.2 1.88 2.30", "122 In3 122 1.0 1.07 1.04", "123 In2Ga 123 0.8 1.00 0.66", "124 In2GaZn 124 0.5 1.24 1.13", "125 In4 125 1.1 2.39 1.74", "126 In2Zn2 126 0.7 2.11 1.95", "127 In2Ga 127 0.8 1.91 1.91", "128 In4 128 0.5 2.27 2.27", "129 InGaZn2 129 1.3 1.31 1.31", "130 In2Ga 130 0.7 2.38 2.33", "131 In3Zn 131 0.9 0.86 0.79", "132 In3Zn 132 0.5 1.87 1.87", "133 In2GaZn 135 2.9 0.11 1.79", "134 In2Zn2 134 1.2 2.10 2.10", "135 InZn2 135 0.8 0.11 0.00", "136 In3Zn 136 0.7 1.49 0.70", "137 GaZn2 137 0.7 1.98 1.98", "138 In3 138 1.1 2.12 2.12", "139 InZn3 139 1.3 2.08 2.01", "140 In2Zn2 140 1.0 1.09 1.09", "141 In3Zn 141 0.6 2.08 2.08", "142 In3 142 1.2 1.44 1.44", "143 In2Ga 143 0.4 3.12 2.49", "144 In2Zn 144 1.2 1.99 1.99", "145 In3Zn 101 2.0 1.33 none", "146 In2Zn2 146 0.9 1.04 1.04", "147 In2GaZn 147 1.4 0.92 0.81", "148 In2Zn 148 0.6 2.06 2.01", "149 InZn3 135 2.6 0.11 2.06", "150 In3Zn 150 0.6 1.80 1.80", "151 InGaZn 151 1.3 1.79 1.71", "152 In2Zn2 152 0.9 2.10 2.10", "153 Zn4 153 1.2 1.50 1.14", "154 InGaZn 154 0.7 2.12 2.04", "155 In3Zn 155 1.5 0.39 0.19", "156 In3 156 0.7 2.34 2.34", "157 InGaZn 157 1.0 2.80 2.80", "158 InGaZn 158 0.7 3.57 3.57", "159 In3Zn 159 1.4 0.84 0.84", "160 In2Ga 160 1.1 2.31 2.31", "161 In3Ga 161 1.0 2.35 2.35", "162 In2GaZn 92 2.1 1.18 3.45", "163 In4 163 1.0 1.56 1.56", "164 In3Ga 164 0.6 1.18 1.05", "165 In3 124 2.3 1.16 1.94", "166 InGaZn2 166 0.6 1.25 1.25", "167 In3 167 0.8 1.50 1.50"], "after_a_plain_relaxation": {"mean_eV": 1.69, "standard_deviation_eV": 0.7, "mean_by_metals_eV": {"In2GaZn": "1.27 at 9 sites", "In2Zn": "1.34 at 4 sites", "InGaZn2": "1.44 at 3 sites", "In3": "1.45 at 9 sites", "In2Zn2": "1.56 at 14 sites", "In3Zn": "1.61 at 17 sites", "InZn3": "1.70 at 6 sites", "In2Ga": "1.87 at 7 sites", "In3Ga": "1.90 at 3 sites", "In4": "1.98 at 11 sites", "GaZn2": "2.31 at 3 sites", "InGaZn": "2.58 at 5 sites"}}}, "cell's_gap_eV": {"r²SCAN": 0.97, "HSE06": 2.04, "DD-PBE0": 2.78, "HISS": 2.94, "HSE06, relaxed": 2.08}, "lowest_at_charge_+2": [{"site": "O 135 (InZn2)", "its_metals_in_the_perfect_film_(and_how_many_O_each_has)": "Zn at 2.02 Å (4 O), Zn at 2.06 Å (4 O), In at 2.20 Å (6 O)", "film's_change": {"furthest_move": "Zn by 1.33 Å", "move_over_0.5_Å": "3 Zn, 5 O and 2 In", "bonds_broken": "4 In–O and 3 Zn–O", "bonds_made": "4 In–O and 5 Zn–O"}, "atoms_within_3.5_Å_xyz": "In 0.02 -0.69 2.25; Zn -2.24 -0.81 -0.15; O -1.23 -1.96 0.95; O 1.98 0.35 1.72; O -2.34 1.08 -0.67; Zn -1.04 1.58 -2.14; O -1.47 0.87 2.32; O -0.83 -0.23 -2.76; Zn -1.83 2.14 0.87; O 1.66 -2.19 -1.13; Zn 2.62 -1.38 0.53; Zn 0.22 -3.01 0.00; O 1.22 -2.34 1.67; In 1.05 -0.99 -2.82; O 0.49 2.71 -1.92", "formation_energy_eV": {"r²SCAN": 1.27, "HSE06": 1.38, "DD-PBE0": 2.04, "HISS": 2.41, "HSE06, relaxed": 1.49}}, {"site": "O 135 (InZn2)", "its_metals_in_the_perfect_film_(and_how_many_O_each_has)": "Zn at 2.02 Å (4 O), Zn at 2.06 Å (4 O), In at 2.20 Å (6 O)", "film's_change": {"furthest_move": "Zn by 1.28 Å", "move_over_0.5_Å": "3 Zn and 4 O", "bonds_broken": "2 In–O and 3 Zn–O", "bonds_made": "2 In–O and 5 Zn–O"}, "atoms_within_3.5_Å_xyz": "In -0.03 -0.70 2.17; Zn -2.28 -0.81 -0.21; O -1.26 -1.98 0.88; O -2.37 1.07 -0.74; O 1.99 0.27 1.83; O -1.51 0.86 2.23; Zn -1.09 1.58 -2.21; Zn -1.88 2.15 0.80; O -0.87 -0.24 -2.82; O 1.63 -2.18 -1.18; Zn 2.59 -1.38 0.50; Zn 0.19 -3.02 -0.07; O 1.18 -2.36 1.61; In 1.02 -0.98 -2.87; O 0.45 2.70 -1.99", "formation_energy_eV": {"r²SCAN": 1.32, "HSE06": 1.46, "DD-PBE0": 2.12, "HISS": 2.52, "HSE06, relaxed": 1.56}}, {"site": "O 135 (InZn2)", "its_metals_in_the_perfect_film_(and_how_many_O_each_has)": "Zn at 2.02 Å (4 O), Zn at 2.06 Å (4 O), In at 2.20 Å (6 O)", "film's_change": {"furthest_move": "Zn by 1.27 Å", "move_over_0.5_Å": "3 Zn and 5 O", "bonds_broken": "2 In–O and 3 Zn–O", "bonds_made": "2 In–O and 6 Zn–O"}, "atoms_within_3.5_Å_xyz": "Zn -1.85 -0.78 -0.63; In -0.04 -0.63 2.20; O -1.22 -1.83 0.81; O -2.32 1.16 -0.70; O -0.89 -0.29 -2.53; O 1.99 0.33 1.88; O -1.51 0.94 2.32; Zn -1.06 1.67 -2.17; O 1.66 -2.15 -1.11; Zn 2.60 -1.33 0.57; Zn 0.23 -2.99 0.01; Zn -1.88 2.18 0.86; O 1.18 -2.31 1.69; In 1.04 -0.95 -2.78; O 0.49 2.75 -1.94", "formation_energy_eV": {"r²SCAN": 1.39, "HSE06": 1.57, "DD-PBE0": 2.22, "HISS": 2.69, "HSE06, relaxed": 1.66}}], "lowest_at_charge_0,_from_216_starts": [{"site": "O 146 (In2Zn2)", "trapped_electrons": {"of_the_highest_filled_level": "In with 4 O has 24% (and gains 0.77 e), Zn with 3 O has 17% (and gains 0.32 e)", "closest_of_those_metals": "In–Zn at 2.54 Å, against 2.99 in the perfect film"}, "film's_change": {"furthest_move": "O by 0.84 Å", "move_over_0.5_Å": "2 O and 1 Zn", "bonds_broken": "2 In–O", "bonds_made": "2 In–O and 2 Zn–O"}, "atoms_within_3.5_Å_xyz": "In -1.58 0.72 0.88; Zn 0.57 -0.17 1.88; O 2.08 0.77 0.80; In 1.15 2.23 -0.50; Zn 0.17 -0.45 -2.52; O 0.01 1.51 -2.18; O 2.03 -0.69 -1.93; O -2.85 -0.38 -0.49; O -2.17 2.33 -0.49; O 0.13 3.04 1.18; O 0.53 -1.93 2.64", "formation_energy_eV": {"r²SCAN": 2.92, "HSE06": 2.66, "DD-PBE0": 2.68, "HISS": 3.01, "HSE06, relaxed": 2.67}}, {"site": "O 146 (In2Zn2)", "trapped_electrons": {"of_the_highest_filled_level": "In with 4 O has 24% (and gains 0.77 e), Zn with 3 O has 16% (and gains 0.31 e)", "closest_of_those_metals": "In–Zn at 2.55 Å, against 2.99 in the perfect film"}, "film's_change": {"furthest_move": "O by 0.71 Å", "move_over_0.5_Å": "1 O", "bonds_broken": "1 In–O", "bonds_made": "1 In–O and 1 Zn–O"}, "atoms_within_3.5_Å_xyz": "In -1.57 0.72 0.89; Zn 0.59 -0.16 1.93; O 2.09 0.75 0.81; Zn 0.08 -0.43 -2.43; In 1.15 2.22 -0.48; O 0.02 1.50 -2.22; O -2.83 -0.38 -0.50; O 1.95 -0.72 -2.08; O -2.15 2.32 -0.49; O 0.14 3.02 1.22; O 0.50 -1.95 2.62", "formation_energy_eV": {"r²SCAN": 2.96, "HSE06": 2.7, "DD-PBE0": 2.72, "HISS": 3.03, "HSE06, relaxed": 2.7}}], "level_(+2/0)_from_the_conduction_edge_eV": {"r²SCAN": 0.82, "HSE06": 0.64, "DD-PBE0": 0.32, "HISS": 0.3, "HSE06, relaxed": 0.59}, "methods_agree_on_its_sign": true, "notes": ["The defect was undone at 41 minima of charge +2, and the film gained under 0.05 eV at each."], "run_times": ["rough r²SCAN relaxations of a search, in our DFT code, 114 runs (167 atoms): 95 to 1,959 s each on 4 vCPUs (AMD EPYC, Intel Xeon).", "relaxations with a learned potential, and not DFT, 2 runs (167 atoms): 37 to 67 s each on one shared H100.", "anneals by molecular dynamics, and relaxations with a learned potential, and not DFT, 2 runs (167 atoms): 194 to 263 s each on one shared H100.", "r²SCAN single points at the search's sites, with the search for lower states, in our DFT code, 6 runs (167 atoms): 92 to 124 s each on one H100.", "r²SCAN relaxation and single point, in our DFT code, 10 runs (167 to 168 atoms): 189 to 665 s each on 8 vCPUs (AMD EPYC, Intel Xeon).", "single points in HSE06, DD-PBE0, HISS, with the search for lower states, in our DFT code, 18 runs (167 atoms): 40 to 68 s each on one H100.", "HSE06 relaxation and single point, in our DFT code, 9 runs (167 atoms): 22 to 46 s each on one H100.", "single points in HSE06, DD-PBE0, HISS, with the search for lower states, in our DFT code (168 atoms): 52 s on one H200.", "HSE06 relaxation and single point, in our DFT code (168 atoms): 21 s on one H200.", "rough r²SCAN relaxations of a search, in our DFT code (168 atoms): 79 s on 8 vCPUs (AMD EPYC).", "single points in r²SCAN, HSE06, DD-PBE0, HISS, with the search for lower states, in our DFT code (168 atoms): 120 s on one H200.", "single points in HSE06, with the search for lower states, in our DFT code (168 atoms): 35 s on one H200.", "the whole cell's rough r²SCAN force constants, by finite differences, in our DFT code, 16 runs (167 atoms): 132 to 197 s each on one H100.", "r²SCAN saddle search and single point, in our DFT code, 9 runs (167 atoms): 243 to 565 s each on 8 vCPUs (AMD EPYC, Intel Xeon).", "HSE06 saddle search and single point, in our DFT code, 9 runs (167 atoms): 28 to 48 s each on one H100.", "the molecule O₂ in each method, in our DFT code (2 atoms): 43 s on one H200."]}